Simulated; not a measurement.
{"title": "H(g) + F* → HF(g), at a surface Ge atom on F-covered Ge(001)-2×1", "sort": "abstraction by a radical", "process": "epitaxy on Ge from the vapour, or its doping, pretreatment or contamination", "equation": "H(g) + F* → HF(g)", "surface": "F-covered Ge(001)-2×1: rows of dimers, eight to a cell. Each dangling bond bears F. The site is a surface Ge atom. In the equation, * marks a group on the surface.", "molecules": ["atomic hydrogen"], "series": [{"series": "abstraction by a radical, as the crystal changes (reaction: H(g) + F* → HF(g); face: (001)-2×1; cover of the other sites: F)", "what_changes": "the crystal", "here": "Ge, at a surface Ge atom"}, {"series": "abstraction by a radical, as the face changes (reaction: H(g) + F* → HF(g); crystal: Ge; cover of the other sites: F; at a surface Ge atom)", "what_changes": "the face", "here": "(001)-2×1"}], "method": {"slab": "The slab has 7 atomic layers, and was built at the bulk's r²SCAN+rVV10 lattice constants. Its lowest two layers are held, as is the underside's ending of H. The top's reconstruction and cover were chosen, and weren't tested against others. For this record DFT relaxed all but the 64 held atoms of the slab's 160 (Ge₁₁₂H₃₂F₁₆), in a periodic cell of 16.00 by 16.00 Å at 90° (2.56 nm²) that is 25 Å high.", "dft": "Plane-wave PAW DFT in our DFT code, with a cutoff of 570 eV (around which the plane waves fade out), the single k-point (0.25, 0.25), Gaussian smearing of 0.02 eV and a dipole correction. Each gas is one molecule in a box, at the same cutoff. Structures were converged on r²SCAN+rVV10's own forces, to 0.03 eV/Å unless a doubt says otherwise, by our optimiser, in which a learned potential only chooses the next point. Each energy is then a single point with a search for lower electronic states, magnetic ones included. The values in HSE06-D3(BJ), rev-vdW-DF2 and RPBE are such single points on r²SCAN+rVV10's structures, and not those methods' own minima or saddles. RPBE has no dispersion term, so can put a state that dispersion binds, as it does a large adsorbed molecule, far too high.", "search": "Paths were searched with the potential PET-MAD (PET-MAD-S 1.6, learned from r²SCAN without spin), with D3(BJ) added. From 1 choice of reacting atoms it relaxed 240 poses with the bonds half made, tried to climb from 48 of them to saddles, and drove the bonds from 30 other starts, and found 26 paths, repeats included. One of the lowest paths was then tried in DFT. A path, or another reaction altogether, may exist.", "zero_point_terms": "They are harmonic, from the vibrations of 6 atoms at and around the reacting bonds, with all the others held. Each is for r²SCAN+rVV10's own states, and needn't suit a method whose value is between others.", "warnings": "The optimiser's points go through the program's interface for dynamics, which can warn of a trajectory's energy whenever the search jumps to an unrelated structure. A real change of electronic state at a given structure shows against its single point, and is then listed as a doubt."}, "known_errors": ["This sort of step missed our check against measurements. Against 3 measured activation energies for an H atom to take hydrogen from silicon or diamond, with zero-point terms added and the lowest of our mechanisms for each, r²SCAN+rVV10 was off by 0.15 eV on average (131% of their mean size), and too low in each. Most of that error is diamond's, as silicon has almost no barrier.", "In 94 random steps of this kind, a second search with two to four times the tries found a path more than 0.1 eV lower, or one with no barrier, in 6, where barriers averaged 1.0 eV. Six slower ones hadn't ended, and neither search can find a mechanism that wasn't among its routes.", "On our structures, mostly of non-metals, VASP's single points repeated 133 of r²SCAN+rVV10's barriers to 0.008 eV on average (1% of their mean size), and 159 reaction energies to 0.012 eV (1%). A finer k-mesh moved such values by under 0.01 eV on average (under 1%), and by 0.17 eV at most.", "Energies are electronic ones, extrapolated to no smearing, with no zero-point, thermal or entropy terms and no spin–orbit coupling. They hold for this slab and coverage, and the slab's size wasn't varied for this case."], "reacting_bonds": {"where_the_product's_search_began": "the radical bonds to the F atom", "bonds_to_form": ["H161–F159"], "bonds_to_break": ["Ge11–F159"]}, "outcome": "No path for this step was found, so the barrier is unknown. One search ended thus: “It reacted in another way first.” The product is the lowest that a separate search with the potential found, relaxed by DFT.", "values": [{"quantity": "barrier", "definition": "No path was found.", "eV": null}, {"quantity": "reaction energy", "definition": "The energy of the products apart less that of the reactants apart. It's negative where the step releases energy.", "eV": {"r²SCAN+rVV10": -1.33, "HSE06-D3(BJ)": -1.43, "rev-vdW-DF2": -1.55, "RPBE": -1.55}, "agreement": "The slab's 3 methods with dispersion agree on the sign, and span 0.22 eV, or 17% of r²SCAN+rVV10's value. RPBE, without dispersion, has the same sign as r²SCAN+rVV10.", "zero_point_term_to_add_eV": {"r²SCAN+rVV10": 0.19}}], "states": {"about": "All of these are r²SCAN+rVV10's, unless a key names another method. An atom's number is its place in the cell, and a bonded neighbour is any atom within about 1.3 times the sum of the covalent radii, which at a saddle can be a mere contact. Stiff vibrations are the harmonic ones above 1300 cm⁻¹, of the atoms around the reacting bonds alone. Bader's charges are left out where their basins were doubtful, and on a slab with covalent bonds between like atoms, where their signs can mislead. Löwdin's are on another scale, and are too positive by the electrons that their orbitals miss, as their mean shows. Atoms' moments are Hirshfeld's. A slab's gap and edges are those of the whole thin slab at its k-points, surface states and underside included, so they aren't the material's own. Those points omit Γ, so they can overstate even the slab's gap, and serve only to compare states. Where a molecule has no bound empty level, its LUMO is a state of its box. The dipole is the whole cell's, and is positive where its positive end is on top.", "in_order": [{"state": "the surface before the step", "is": "a minimum", "lengths_Å": {"Ge11–F159": 1.73}, "bonded_neighbours_Å": {"Ge11": "F159 1.73, Ge23 2.44, Ge27 2.44, Ge12 2.52", "F159": "Ge11 1.73"}, "loewdin_charges_e": {"Ge11": 0.61, "F159": -0.44, "mean of all atoms": 0.03}, "gap_eV": {"r²SCAN+rVV10": 1.78, "HSE06-D3(BJ)": 2.19}, "band_edges_from_the_vacuum_eV": {"r²SCAN+rVV10": {"highest_filled": -7.43, "lowest_empty": -5.65}, "HSE06-D3(BJ)": {"highest_filled": -7.75, "lowest_empty": -5.56}}, "dipole_e_Å": -3.23}, {"state": "the arriving gas", "is": "an atom of H", "bonded_neighbours_Å": {"H161": "none"}, "loewdin_charges_e": {"H161": 0.0, "mean of all atoms": 0.0}, "moments_muB": {"molecule": 1.0, "H161": 1.0}}, {"state": "the surface after the step", "is": "a minimum", "bonded_neighbours_Å": {"Ge11": "Ge23 2.45, Ge27 2.45, Ge12 2.53"}, "loewdin_charges_e": {"Ge11": 0.1, "mean of all atoms": 0.03}, "moments_muB": {"cell": 1.0, "Ge11": 0.53}, "gap_eV": {"r²SCAN+rVV10": 0.84, "HSE06-D3(BJ)": 1.19}, "band_edges_from_the_vacuum_eV": {"r²SCAN+rVV10": {"highest_filled": -7.22, "lowest_empty": -6.38}, "HSE06-D3(BJ)": {"highest_filled": -7.5, "lowest_empty": -6.31}}, "dipole_e_Å": -3.05}, {"state": "the leaving gas", "is": "a molecule of HF", "lengths_Å": {"H161–F159": 0.92}, "stiff_vibrations_per_cm": [4093], "bonded_neighbours_Å": {"F159": "H161 0.92", "H161": "F159 0.92"}, "loewdin_charges_e": {"F159": -0.46, "H161": 0.53, "mean of all atoms": 0.04}, "homo_lumo_gap_eV": {"r²SCAN+rVV10": 9.74, "HSE06-D3(BJ)": 10.74}}]}, "structures": {"about": "Positions in Å of the reacting groups and the atoms that hold them, with the vacuum along +z. The slab is periodic in its plane, so two bonded atoms may be printed a cell apart. The minima and saddles are r²SCAN+rVV10's.", "the surface before the step": "Ge11 8.74 8.00 15.32; Ge12 11.26 8.00 15.32; Ge23 8.07 6.00 14.08; Ge27 8.08 10.00 14.08; F159 8.12 8.00 16.94", "the surface after the step": "Ge11 8.70 8.00 15.43; Ge12 11.23 8.00 15.32; Ge23 8.08 6.04 14.09; Ge27 8.08 9.96 14.09"}, "run_times": ["relaxations with the learned potential PET-MAD and D3(BJ) (160 atoms): 29 s on 8 vCPUs (AMD EPYC).", "search for the step's paths with the learned potential PET-MAD and D3(BJ), 2 runs (161 atoms): 1,081 to 2,707 s each on 16 vCPUs (AMD EPYC, Intel Xeon).", "r²SCAN+rVV10 relaxation in our DFT code, with the learned potential PET-MAD choosing the steps, 4 runs (159 to 160 atoms): 177 to 2,511 s each on 16 vCPUs (AMD EPYC, Intel Xeon, Intel Xeon 6975P-C).", "r²SCAN+rVV10 single point in our DFT code, with a search for lower electronic states, 4 runs (159 to 160 atoms): 345 to 996 s each on 16 vCPUs (AMD EPYC, Intel Xeon, Intel Xeon 6975P-C).", "r²SCAN+rVV10 relaxation of a molecule in our DFT code, with the learned potential PET-MAD choosing the steps, 3 runs (1 to 2 atoms): 16 to 53 s each on 8 vCPUs (AMD EPYC, Intel Xeon).", "r²SCAN+rVV10 single point of a molecule in our DFT code, with a search for lower electronic states, 3 runs (1 to 2 atoms): 22 to 52 s each on 8 vCPUs (AMD EPYC, Intel Xeon).", "r²SCAN+rVV10 search for saddles and their ends in our DFT code, with the learned potential PET-MAD choosing the steps, 3 runs (161 atoms): 4,015 to 26,726 s each on 32 vCPUs (AMD EPYC, Intel Xeon).", "search for the lowest product with the learned potential PET-MAD and D3(BJ), 2 runs (161 atoms): 158 to 174 s each on 16 vCPUs (AMD EPYC).", "r²SCAN+rVV10 relaxation in our DFT code, with the learned potential PET-MAD choosing the steps (159 atoms): 1,527 s on 32 vCPUs (Intel Xeon).", "r²SCAN+rVV10 single point in our DFT code, with a search for lower electronic states (159 atoms): 253 s on 32 vCPUs (AMD EPYC).", "rev-vdW-DF2 single point of a molecule in our DFT code, with a search for lower electronic states, 3 runs (1 to 2 atoms): 17 to 38 s each on 8 vCPUs (AMD EPYC, Intel Xeon).", "RPBE single point of a molecule in our DFT code, with a search for lower electronic states, 3 runs (1 to 2 atoms): 9 to 24 s each on 8 vCPUs (AMD EPYC, Intel Xeon).", "HSE06-D3(BJ) single point of a molecule in our DFT code, with a search for lower electronic states, 3 runs (1 to 2 atoms): 13 to 17 s each on 8 vCPUs (AMD EPYC, AMD EPYC 9755, Intel Xeon).", "rev-vdW-DF2 single point in our DFT code, with a search for lower electronic states, 4 runs (159 to 160 atoms): 324 to 506 s each on 16 vCPUs (AMD EPYC 9755, Intel Xeon, Intel Xeon 6975P-C).", "RPBE single point in our DFT code, with a search for lower electronic states, 4 runs (159 to 160 atoms): 199 to 598 s each on 16 vCPUs (AMD EPYC, AMD EPYC 9755, Intel Xeon).", "HSE06-D3(BJ) single point in our DFT code, with a search for lower electronic states, 5 runs (159 to 160 atoms): 44 to 48 s each on one H100.", "rev-vdW-DF2 single point in our DFT code, with a search for lower electronic states (159 atoms): 167 s on 32 vCPUs (AMD EPYC).", "RPBE single point in our DFT code, with a search for lower electronic states (159 atoms): 190 s on 32 vCPUs (AMD EPYC).", "r²SCAN+rVV10 force constants by finite differences in our DFT code (159 atoms): 2,438 s on 32 vCPUs (Intel Xeon).", "r²SCAN+rVV10 force constants by finite differences in our DFT code, 3 runs (1 to 2 atoms): 40 to 95 s each on 8 vCPUs (AMD EPYC, Intel Xeon).", "r²SCAN+rVV10 force constants by finite differences in our DFT code, 4 runs (159 to 160 atoms): 1,561 to 2,883 s each on 16 vCPUs (AMD EPYC, Intel Xeon, Intel Xeon 6975P-C).", "a run of our DFT code that needed more memory, 2 runs (161 atoms): 5,135 to 5,963 s each on 16 vCPUs (Intel Xeon)."]}